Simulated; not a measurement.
{"material": "amorphous Ta₅₉Al₄₁ oxide", "family": "optical oxide films and glasses", "design": {"base": "Ta", "second": "Al", "second_percent": 41, "third": null, "third_percent": 0, "fourth": null, "fourth_percent": 0}, "nominal_atomic_percent": {"Al": 13.27, "O": 67.64, "Ta": 19.09}, "method": "One cell of this glass, which learned potentials quenched from the melt and DFT then relaxed. One cell's values scatter about the glass's. Springs kept the hot anions from pairing. So fast a quench leaves more disorder than a real glass has, and the composition may really crystallise or unmix. VASP then calculated the cells in r²SCAN+rVV10 at one k-point, without spin. A cell counts as relaxed if no force is over 0.15 eV/Å. A learned potential proposes how the ions follow a strain or a field, and directions in which it slides are pinned. That can leave one cell's modulus a fifth too high. The moduli are Voigt's averages, an upper bound. Neighbours are counted within 1.32 times the cation's usual distance to its three nearest anions, and their means are over the cations. The mean bond length averages each kind of bond's median. The formation energy is from the elements' crystals and molecules, whose runs had their own cutoff and k-meshes, with no correction. The electrons' responses are plain r²SCAN's. The spectrum is of independent electrons on a finer mesh, with the empty bands raised by HSE06's shift. Tauc's line is fitted where α is 30,000 to 200,000 per cm, and no gap is given where it ends well below the cells' lowest transitions. The index is at 633 nm, from ε∞ in a finite field, with that spectrum's dispersion.", "check_against_measurements": {"summary": "Against measurements on dense films and bulk glasses of oxides and oxynitrides, this method's mean error, and its root-mean-square error in a change, were: density 1% low and 5% (45 cases); Young's modulus 18% low and 21% (29 cases); index 1% high and 3% (34 cases); dielectric constant κ 3% low and 37% (76 cases); Tauc gap 13% low and 23% (31 cases, and 1 with no value). Over amorphous materials of all sorts, they were 1% high and 2% for 50 bond lengths, and 1% high and 13% for 53 coordination numbers. No formation energy or thermal conductivity was compared.", "properties": {"density": {"bar": "met", "least_change_taken_as_resolved": "12%"}, "Young's modulus": {"bar": "missed, with an error in a change of 21% (23% among films), against a bar of 11% and 64% for predicting no change", "least_change_taken_as_resolved": "26%"}, "refractive index": {"bar": "missed, with an error in a change of 4.1% among films, against a bar of 3.5% and 19% for predicting no change", "least_change_taken_as_resolved": "7%"}, "dielectric constant κ": {"bar": "missed, with an error in a change of 37% (45% among films), against a bar of 15% and 90% for predicting no change", "least_change_taken_as_resolved": "57%"}, "Tauc gap": {"bar": "missed, with an error in a change of 23%, against a bar of 9% and 39% for predicting no change", "least_change_taken_as_resolved": "26%"}, "mean bond length": {"bar": "missed, with an error in a change of 2.7% among films, against a bar of 2% and 22% for predicting no change", "least_change_taken_as_resolved": "4%"}, "mean coordination number": {"bar": "missed, with an error in a change of 13% (15% among films), against a bar of 10% and 69% for predicting no change", "least_change_taken_as_resolved": "17%"}}}, "atoms_in_the_cell": {"Al": 14, "O": 66, "Ta": 18}, "density_g_per_cm3": 6.524, "youngs_modulus_gpa": 135.391, "mean_coordination": 5.406, "mean_bond_length_angstrom": 1.922, "formation_energy_ev_per_atom": -3.1, "bulk_modulus_gpa": 105.726, "shear_modulus_gpa": 52.617, "failures": [], "structure_from_the_learned_potential": {"cubic_cell_side_angstrom": 10.691, "positions_angstrom": {"Al": [[3.656, 2.143, 3.711], [4.741, 5.195, 8.065], [7.889, 4.238, 9.779], [8.688, 1.995, 7.923], [1.172, 7.508, 4.671], [0.487, 2.931, 3.444], [7.241, 4.559, 6.947], [5.686, 2.608, 8.644], [7.794, 9.465, 7.383], [1.891, 9.557, 6.746], [1.21, 10.446, 3.51], [3.786, 2.561, 0.652], [3.835, 8.87, 4.525], [5.929, 4.443, 2.1]], "O": [[4.667, 2.902, 2.161], [2.845, 6.548, 0.952], [3.996, 4.206, 5.175], [4.799, 6.183, 9.525], [8.17, 8.87, 8.96], [5.046, 9.167, 3.299], [6.424, 4.355, 8.591], [2.236, 3.327, 3.218], [10.247, 6.9, 4.442], [7.418, 2.181, 9.267], [7.041, 2.949, 6.174], [7.72, 8.334, 0.872], [0.564, 10.233, 10.078], [1.207, 4.047, 5.814], [1.803, 2.499, 7.923], [7.349, 2.205, 2.441], [10.538, 9.715, 4.59], [5.752, 5.595, 6.588], [2.994, 1.862, 5.445], [4.287, 3.467, 7.84], [10.364, 7.849, 0.897], [8.622, 8.436, 6.246], [1.454, 7.875, 6.477], [8.535, 0.776, 0.594], [4.409, 5.382, 2.827], [2.945, 5.597, 7.542], [2.557, 10.338, 8.247], [0.617, 4.986, 1.706], [3.303, 0.879, 0.627], [8.45, 0.366, 7.038], [3.556, 9.712, 6.073], [6.54, 6.161, 1.802], [6.908, 3.849, 0.639], [4.649, 9.044, 9.314], [10.688, 7.731, 9.133], [10.625, 2.449, 1.813], [5.155, 2.354, 10.294], [2.656, 3.881, 0.594], [8.158, 8.421, 3.374], [2.381, 7.735, 9.332], [1.945, 6.201, 3.742], [0.413, 10.455, 1.909], [8.253, 6.015, 9.838], [4.024, 7.199, 5.03], [9.514, 3.705, 10.408], [1.008, 5.2, 9.501], [6.106, 9.261, 6.977], [2.722, 9.072, 0.862], [8.29, 1.012, 4.482], [1.112, 2.016, 10.37], [10.635, 5.768, 7.066], [8.347, 5.456, 5.803], [3.054, 0.418, 3.138], [0.546, 0.003, 6.905], [6.448, 4.228, 3.837], [5.274, 1.021, 7.943], [9.927, 2.278, 6.461], [8.767, 3.901, 7.803], [0.525, 1.329, 4.233], [5.28, 1.546, 4.323], [9.862, 3.812, 4.235], [5.797, 0.31, 1.224], [2.108, 8.909, 4.001], [9.946, 1.294, 8.97], [6.58, 6.878, 4.264], [5.123, 8.413, 1.054]], "Ta": [[9.995, 4.188, 6.067], [6.879, 1.811, 0.69], [1.312, 6.445, 8.065], [1.082, 8.535, 10.642], [4.026, 7.539, 10.452], [4.101, 10.252, 1.657], [0.611, 3.943, 0.146], [8.834, 7.691, 10.204], [9.796, 0.501, 5.448], [5.068, 5.723, 4.74], [4.626, 10.046, 7.748], [6.883, 2.365, 4.339], [2.498, 5.2, 2.32], [2.849, 3.353, 6.46], [8.504, 7.27, 4.864], [1.077, 0.976, 8.596], [10.383, 0.967, 0.68], [6.593, 7.894, 2.369]]}}, "structure_relaxed_by_dft": {"cubic_cell_side_angstrom": 10.609, "positions_angstrom": {"Al": [[3.685, 2.297, 3.765], [4.663, 5.081, 8.037], [7.779, 4.217, 9.754], [8.726, 1.984, 8.013], [1.184, 7.605, 4.568], [0.392, 2.88, 3.473], [7.185, 4.609, 6.932], [5.663, 2.519, 8.561], [7.677, 9.49, 7.249], [1.72, 9.533, 6.525], [1.392, 10.425, 3.541], [3.75, 2.611, 0.663], [3.873, 8.728, 4.414], [5.849, 4.471, 2.045]], "O": [[4.638, 2.922, 2.166], [2.438, 6.723, 0.905], [3.967, 4.026, 5.006], [4.613, 5.956, 9.57], [8.084, 8.694, 8.71], [5.115, 9.151, 3.271], [6.362, 4.311, 8.533], [2.127, 3.347, 3.2], [10.142, 7.022, 4.344], [7.381, 2.181, 9.253], [7.06, 3.063, 6.071], [7.598, 8.383, 0.783], [0.637, 10.025, 10.157], [1.119, 3.901, 5.761], [1.84, 2.359, 7.918], [7.369, 2.179, 2.426], [0.564, 9.612, 4.972], [5.642, 5.541, 6.555], [2.932, 1.782, 5.419], [4.289, 3.35, 7.738], [10.176, 7.718, 0.931], [8.751, 8.917, 5.943], [1.545, 7.758, 6.406], [8.441, 0.682, 0.622], [4.304, 5.412, 2.71], [2.917, 5.419, 7.402], [2.58, 10.189, 8.078], [0.515, 4.965, 1.672], [3.263, 0.936, 0.604], [8.268, 0.499, 7.115], [3.459, 9.636, 5.879], [6.493, 6.166, 1.764], [6.821, 3.83, 0.658], [4.711, 8.788, 9.056], [10.602, 7.571, 9.106], [10.473, 2.412, 1.839], [5.107, 2.345, 10.208], [2.65, 3.96, 0.594], [8.141, 8.471, 3.3], [2.38, 7.645, 9.147], [1.847, 6.14, 3.791], [0.377, 10.342, 2.075], [8.107, 5.976, 9.772], [4.026, 7.08, 4.945], [9.393, 3.687, 10.336], [0.991, 5.066, 9.329], [6.057, 9.125, 6.695], [2.793, 9.105, 0.634], [8.269, 0.888, 4.527], [1.14, 1.978, 10.415], [10.551, 5.762, 6.902], [8.269, 5.606, 5.863], [3.061, 0.544, 3.125], [0.367, 10.54, 7.169], [6.395, 4.24, 3.76], [5.298, 0.912, 7.873], [9.854, 2.191, 6.48], [8.722, 3.892, 7.779], [0.423, 1.28, 4.279], [5.309, 1.592, 4.332], [9.623, 3.742, 4.231], [5.739, 0.287, 1.184], [2.283, 8.746, 3.599], [9.922, 1.253, 9.091], [6.558, 6.89, 4.231], [5.031, 8.343, 1.051]], "Ta": [[9.846, 4.155, 6.055], [6.827, 1.779, 0.684], [1.333, 6.379, 7.93], [1.114, 8.192, 0.047], [3.997, 7.51, 10.312], [4.018, 10.207, 1.643], [0.574, 3.884, 0.132], [8.728, 7.64, 10.086], [9.738, 0.411, 5.581], [5.071, 5.593, 4.678], [4.567, 9.902, 7.534], [6.942, 2.343, 4.299], [2.367, 5.21, 2.317], [2.778, 3.266, 6.452], [8.44, 7.4, 4.834], [1.163, 0.833, 8.734], [10.297, 0.865, 0.763], [6.549, 7.904, 2.33]]}}, "run_times": ["melt and quench on the learned potential PET-MAD-S 1.6 (with VASP's single points, to correct its pressure), 6 runs (98 to 99 atoms): 3,895 to 5,531 s each on 4 vCPUs (Intel Xeon).", "r²SCAN+rVV10 relaxation in VASP, 6 runs (98 to 99 atoms): 377 to 1,329 s each on 16 vCPUs (AMD EPYC, Intel Xeon).", "r²SCAN response to a field in VASP, 4 runs (99 atoms): 1,752 to 2,695 s each on 16 vCPUs (AMD EPYC).", "r²SCAN+rVV10 force constants in VASP, 4 runs (99 atoms): 688 to 1,130 s each on 16 vCPUs (AMD EPYC).", "r²SCAN+rVV10 elastic constants in VASP, 6 runs (98 to 99 atoms): 780 to 1,832 s each on 16 vCPUs (AMD EPYC, Intel Xeon).", "HSE06 levels in VASP, 4 runs (99 atoms): 171 to 232 s each on 16 vCPUs (AMD EPYC, Intel Xeon).", "r²SCAN optical spectrum in VASP, 4 runs (99 atoms): 556 to 743 s each on 16 vCPUs (AMD EPYC, Intel Xeon).", "r²SCAN response to a field in VASP (again, by damped steps, as the Born charges had missed their sum rule) (99 atoms): 4,012 s on 16 vCPUs (AMD EPYC)."]}